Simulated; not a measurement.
{"formula": "Ba3GeO", "space_group": "Pnma", "property": "surface energy and band edges", "of": {"face": "(0 1 0)", "terminations": ["BaGe, with Ba at 2.27 Å beneath it as cut", "Ba, with O at 0.41 Å beneath it as cut"]}, "method": {"name": "r²SCAN+rVV10 on a slab", "program": "dft"}, "notes": ["The cut breaks 10.5 Ba–Ge (3.32 to 3.80 Å) and 3.5 Ba–O (2.73 Å) bonds per nm², for the two new faces together.", "The slab's two sides differ, so its energy and stress are their means, and any pair of numbers is in the order of the terminations.", "The slab is bare and stoichiometric. A learned potential (PET-OMat) chose its cut."], "caution": "Some of these results are doubtful; see the notes after them.", "values": {"mean_surface_energy_J_per_m2": null, "ionisation_energy_eV": null, "electron_affinity_eV": null}, "structure": {"cell": {"a": 7.582, "b": 10.701, "c": 7.513}, "sites": [["Ba", "4c", 0.0147, 0.25, 0.0733], ["Ba", "8d", 0.2171, 0.0381, 0.7162], ["Ge", "4c", 0.4706, 0.25, 0.9903], ["O", "4a", 0, 0, 0]], "relaxed_in": "r²SCAN+rVV10", "starting_structure": "a calculated one from the Materials Project", "slab": {"atoms": 40, "thickness_A": 21.4, "surface_cell": {"a": 7.51, "b": 7.58, "gamma": 90.0}}}, "ground_state": {"method": "r²SCAN+rVV10", "program": "dft", "energy_above_hull_meV_per_atom": 0, "magnetic_order": "none"}, "notes_on_the_results": {"notes": ["As cut, the slab has an electric field inside, from a polar cut or from charge that passes between its sides, and it wasn't relaxed. Another termination of this face needn't have one. Such a field tilts a slab's levels, and makes its energy depend on its thickness. So its figures are unreliable, and none is given as a value.", "The remaining notes are on the crystal's structure and ground state.", "In r²SCAN+rVV10, a gap as narrow as this crystal's is often half the real one, or less."], "on_the_method": {"known_error": "None applies, since it gives no value."}}, "run_times": {"this_property": ["The learned potential PET-OMat, first guess at the structure, which DFT may not use (20 atoms): 15 s on 4 vCPUs (AMD EPYC).", "The learned potential PET-OMat, screening and relaxations of candidate slabs, 3 runs (at most 128 atoms): from 48 s (1 face) to 6.5 min (12 faces) on 16 vCPUs (Intel Xeon), summing to 8.3 min.", "r²SCAN+rVV10 relaxation in a fixed cell, 7 runs (cell with vacuum): from 7.0 min (40 atoms, 15 k-points, 4 steps) to 43 min (80 atoms, 15 k-points, 8 steps) on 16 vCPUs (AMD EPYC), summing to 1.8 h.", "r²SCAN+rVV10 single point, 17 runs: from 9 s (20 atoms, 60 k-points) to 27 min (80 atoms, 8 k-points, cell with vacuum) on 16 vCPUs, summing to 58 min.", "r²SCAN+rVV10 single point, 2 runs (80 atoms, 32 k-points, cell with vacuum): 22 to 24 min each on 32 vCPUs.", "r²SCAN+rVV10 single point with band energies, 2 runs (60 atoms, 12 k-points, bands at 14 k-points, cell with vacuum): 5.0 to 16 min each on 16 vCPUs (AMD EPYC).", "r²SCAN+rVV10 single point with band energies, 2 runs (20 atoms, bands at 1 k-point): 51 s (24 k-points) and 56 s (32 k-points) on 4 vCPUs (AMD EPYC).", "r²SCAN+rVV10 single point with band energies (80 atoms, 32 k-points, bands at 17 k-points, cell with vacuum): 14 min on 32 vCPUs (AMD EPYC).", "HSE06 single point with band energies (20 atoms, 24 k-points, bands at 1 k-point): 2.2 min on 32 vCPUs (AMD EPYC).", "HSE06 single point, 3 runs (40 atoms, 6 k-points, cell with vacuum): 21 to 36 min each on 16 vCPUs (AMD EPYC), summing to 78 min.", "Together these used 106 vCPU-hours.", "These runs were for 4 cuts of its faces together."]}}